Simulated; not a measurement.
{"formula": "Mg2SiO4", "space_group": "I-42d", "property": "infrared spectrum", "method": {"name": "r²SCAN, from the harmonic vibrations at Γ and the Born charges", "program": "dft", "known_error": "In our tests of r²SCAN on 200 measured infrared and Raman lines of 41 crystals, half of the frequencies were within 1.6% and nine in ten within 7%, soft ones worst, but no intensity was compared with a measurement."}, "notes": ["By symmetry, the optical modes are 4A1 + 5B1, seen in Raman spectra alone; 5B2 + 10E, seen in both Raman and infrared spectra; and 5A2, seen in neither.", "Only a few kinds of bond are examined in naming a mode's motion, so it may also stretch others.", "The lines are at their harmonic, transverse frequencies. Stability away from Γ wasn't calculated. Intensities are areas, averaged over directions and for a mole of the formula as it's written. A relative one has the largest as 100, and is null where symmetry forbids the line. Brackets give the direction of the field that is absorbed. Only the main shares of the kinetic energy are given.", "The remaining notes are on the crystal's structure and ground state.", "The gap in r²SCAN is typically 20 to 30% too narrow, by our tests."], "values": {"infrared_active_lines": 15, "strongest_line_cm-1": 921, "its_intensity_km_per_mol": 1256, "total_intensity_km_per_mol": 4119, "highest_polar_longitudinal_frequency_cm-1": 1025, "lines": [{"frequency_cm-1": 99, "symmetry": "A1", "relative_intensity": null, "raman_active": true, "kinetic_energy": "O 53%, Mg 47%"}, {"frequency_cm-1": 119, "symmetry": "E (⊥ c)", "relative_intensity": 16, "raman_active": true, "kinetic_energy": "O 61%, Mg 30%"}, {"frequency_cm-1": 189, "symmetry": "B2 (∥ c)", "relative_intensity": 9, "raman_active": true, "kinetic_energy": "Mg 62%, O 30%"}, {"frequency_cm-1": 192, "symmetry": "A2", "relative_intensity": null, "raman_active": false, "kinetic_energy": "Mg 52%, O 48%"}, {"frequency_cm-1": 194, "symmetry": "B1", "relative_intensity": null, "raman_active": true, "kinetic_energy": "Mg 36%, Si 33%, O 31%", "motion": "shifts SiO₄ groups"}, {"frequency_cm-1": 221, "symmetry": "E (⊥ c)", "relative_intensity": 2, "raman_active": true, "kinetic_energy": "O 69%, Mg 27%"}, {"frequency_cm-1": 231, "symmetry": "E (⊥ c)", "relative_intensity": 4, "raman_active": true, "kinetic_energy": "O 58%, Si 24%, Mg 18%"}, {"frequency_cm-1": 300, "symmetry": "A1", "relative_intensity": null, "raman_active": true, "kinetic_energy": "O 78%, Mg 22%", "motion": "bends SiO₄ groups"}, {"frequency_cm-1": 302, "symmetry": "A2", "relative_intensity": null, "raman_active": false, "kinetic_energy": "Mg 76%, O 24%"}, {"frequency_cm-1": 330, "symmetry": "B1", "relative_intensity": null, "raman_active": true, "kinetic_energy": "Mg 54%, O 37%", "motion": "stretches Mg–O"}, {"frequency_cm-1": 342, "symmetry": "B2 (∥ c)", "relative_intensity": 28, "raman_active": true, "kinetic_energy": "O 57%, Mg 37%", "motion": "bends SiO₄ groups"}, {"frequency_cm-1": 349, "symmetry": "E (⊥ c)", "relative_intensity": 0, "raman_active": true, "kinetic_energy": "Mg 60%, O 30%"}, {"frequency_cm-1": 408, "symmetry": "A2", "relative_intensity": null, "raman_active": false, "kinetic_energy": "O 55%, Mg 45%"}, {"frequency_cm-1": 434, "symmetry": "E (⊥ c)", "relative_intensity": 33, "raman_active": true, "kinetic_energy": "Mg 51%, O 42%", "motion": "stretches Mg–O"}, {"frequency_cm-1": 476, "symmetry": "A1", "relative_intensity": null, "raman_active": true, "kinetic_energy": "O 68%, Mg 32%", "motion": "stretches Mg–O"}, {"frequency_cm-1": 479, "symmetry": "B2 (∥ c)", "relative_intensity": 5, "raman_active": true, "kinetic_energy": "Mg 47%, O 30%, Si 23%", "motion": "stretches Mg–O"}, {"frequency_cm-1": 497, "symmetry": "E (⊥ c)", "relative_intensity": 31, "raman_active": true, "kinetic_energy": "Mg 57%, O 38%", "motion": "stretches Mg–O"}, {"frequency_cm-1": 498, "symmetry": "B1", "relative_intensity": null, "raman_active": true, "kinetic_energy": "O 71%, Si 19%", "motion": "bends SiO₄ groups"}, {"frequency_cm-1": 546, "symmetry": "B2 (∥ c)", "relative_intensity": 7, "raman_active": true, "kinetic_energy": "O 81%, Mg 19%", "motion": "bends SiO₄ groups"}, {"frequency_cm-1": 547, "symmetry": "A2", "relative_intensity": null, "raman_active": false, "kinetic_energy": "O 73%, Mg 27%", "motion": "stretches Mg–O"}, {"frequency_cm-1": 579, "symmetry": "E (⊥ c)", "relative_intensity": 34, "raman_active": true, "kinetic_energy": "O 65%, Si 18%, Mg 16%", "motion": "bends SiO₄ groups"}, {"frequency_cm-1": 604, "symmetry": "B1", "relative_intensity": null, "raman_active": true, "kinetic_energy": "O 100%", "motion": "bends SiO₄ groups"}, {"frequency_cm-1": 630, "symmetry": "E (⊥ c)", "relative_intensity": 2, "raman_active": true, "kinetic_energy": "O 82%", "motion": "bends SiO₄ groups"}, {"frequency_cm-1": 849, "symmetry": "A2", "relative_intensity": null, "raman_active": false, "kinetic_energy": "O 99%", "motion": "stretches Si–O symmetrically"}, {"frequency_cm-1": 860, "symmetry": "A1", "relative_intensity": null, "raman_active": true, "kinetic_energy": "O 100%", "motion": "stretches Si–O symmetrically"}, {"frequency_cm-1": 867, "symmetry": "B1", "relative_intensity": null, "raman_active": true, "kinetic_energy": "O 62%, Si 38%", "motion": "stretches Si–O antisymmetrically"}, {"frequency_cm-1": 887, "symmetry": "B2 (∥ c)", "relative_intensity": 54, "raman_active": true, "kinetic_energy": "O 56%, Si 44%", "motion": "stretches Si–O antisymmetrically"}, {"frequency_cm-1": 921, "symmetry": "E (⊥ c)", "relative_intensity": 100, "raman_active": true, "kinetic_energy": "O 56%, Si 44%", "motion": "stretches Si–O antisymmetrically"}, {"frequency_cm-1": 948, "symmetry": "E (⊥ c)", "relative_intensity": 1, "raman_active": true, "kinetic_energy": "O 53%, Si 46%", "motion": "stretches Si–O antisymmetrically"}]}, "structure": {"cell": {"a": 6.933, "c": 6.442}, "sites": [["Mg", "8d", 0.3146, 0.25, 0.125], ["Si", "4a", 0, 0, 0], ["O", "16e", 0.016, 0.1992, 0.8652]], "relaxed_in": "r²SCAN", "starting_structure": "a calculated one from the Alexandria database"}, "ground_state": {"method": "r²SCAN", "program": "dft", "energy_above_hull_meV_per_atom": 59, "magnetic_order": "none"}, "notes_on_the_results": {"notes": ["The Born charges, as means over directions and each element's atoms, are 2.04 for Mg, 2.83 for Si and −1.73 for O. A line's dipole needn't follow from the mean Born charges, since their principal values run from −2.14 to −1.40 for O.", "The remaining notes are on the crystal's structure and ground state.", "The crystal lies 59 meV per atom above another structure of this formula, a measured one (COD 9014297) in space group Pnma."]}, "run_times": {"this_property": ["r²SCAN DFPT Γ-point phonons, permittivity and Born charges with their ground state (14 atoms, 4×4×4 k-mesh, further k-points of its own for the field's response): 32 s on 16 vCPUs (Intel Xeon)."]}}